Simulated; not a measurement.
{"subject": "Diffusion of one W adatom at a close-packed step of Ag(100)", "series": ["Adatoms at a close-packed step of Ag(100), in which the adatom changes", "W adatoms at a close-packed step of metals' fcc (100) faces, in which the substrate's metal changes"], "substrate": "The cell has Ag₈₀ and one adatom, in 11.53 × 13.21 Å at 84°, and is 24.0 Å high. It was cut from the fcc crystal (a = 4.077 Å in r²SCAN+rVV10), with close-packed rows along x, and its lowest 40 atoms are held. The slab is the vicinal (9 1 1) face, whose straight steps have no kinks and lie only four or five rows apart. The clean slab was relaxed in each semilocal method, also from one random shake, which found nothing lower by over 0.02 eV. No other reconstruction was tried, whatever the real face does.", "method": {"r²SCAN+rVV10": "Plane-wave PAW in the DFT code, with a cutoff of 450 eV (the middle of a smooth one), 3 × 3 k-points centred on Γ, Gaussian smearing of 0.15 eV extrapolated to zero, and a dipole correction. Spin is collinear, with a free moment. Each site and saddle is converged to 0.03 eV/Å on DFT's own forces, and each saddle's DFT curvature along its path is negative or nearly zero, unless a doubt says otherwise. Forces had an SCF tolerance of 1e-6 eV an atom, which is looser than the default. Each energy had the default, and the program's search for lower electronic states.", "PBEsol": "Converged in the same way at its own lattice constant (-0.6%), with a cutoff of 420 eV. Its points began at r²SCAN+rVV10's, and it had no search of its own for other sites or paths.", "RPBE": "Converged in the same way at its own lattice constant (+3.3%), with a cutoff of 420 eV. Its points began at r²SCAN+rVV10's, and it had no search of its own for other sites or paths.", "search": "The learned potential PET-MAD-S v1.6.0 and then PET-OMat-S v1.0.0, corrected to this case's 43 r²SCAN+rVV10 points, proposed the structures. From 19 unlike places it found 4 sites and traced 7 paths between sites, and 1 exchange with one surface atom, of which DFT followed the lowest if it came within about 0.6 eV of the hops. Every energy here is DFT's, but which sites a saddle joins, and the stability of each point in other directions, rest on that corrected potential.", "left_out": "The energies have no zero-point or thermal part, and no spin–orbit coupling. The cell is neutral, and the surface has no defects but those named."}, "known_errors": ["Against 5 measured barriers along steps, r²SCAN+rVV10's median error is 35% (0.27 eV), and against 10 measured Ehrlich–Schwoebel barriers it is 0.15 eV (120% of their mean size), with 0.68 eV the worst. PBEsol's are 39% and 136%, and RPBE's 30% and 98%. Always guessing the median measured value would err by 18% and 0.05 eV (44%), so both miss our marks. It was noticed afterwards that one measured descent probably counts from a trap at the step's brink. Counted so, r²SCAN+rVV10's median error falls to 0.10 eV (85%), which still misses. Real steps have kinks, at which descent can be easier. On flat faces, mostly of metals, r²SCAN+rVV10's barriers have a median error of 26% against 87 measurements, which misses our mark of 20%.", "Against 26 measured adsorption energies of metal atoms, nearly all on metals, r²SCAN+rVV10's median error is 26% (0.53 eV; always guessing the measured median gives 15%), and it binds too strongly in 21. That misses our mark of 10%.", "A harder search from other starts, begun on another potential, was made for 7 random cases of this sort (1 slower one had not ended, and may do worse). It changed none of 27 barriers by over 0.03 eV, and 1 more had a value in only one of the searches. Rearranged structures are only met by chance, and it met one over 0.1 eV below the usual search's lowest in none of those cases.", "In 4 random cases at steps, one more layer with a finer k-mesh and more vacuum changed barriers by a mean of 0.02 eV (4% of their mean size) and at most 0.05 eV, and adsorption energies by a mean of 0.01 eV (1% or less of their mean size) and at most 0.01 eV. It changed one case's Ehrlich–Schwoebel barriers by more, from +0.09 to -0.06 eV by a hop, and from -0.07 to -0.16 by exchange. Wider terraces weren't tried. "], "meanings": "An adsorption energy is from the clean slab and the free atom, and is negative where the atom binds. The terrace's hop runs along the step, between the first and second rows behind the edge's own. A barrier for descending counts from the lowest site at the brink, or from the terrace's if the brink has none. An Ehrlich–Schwoebel barrier is the descent's saddle less that of the terrace's hop. In an exchange the adatom takes the place of an atom of the edge, and pushes it out to the step's foot. Exchange on the terrace and along the foot isn't covered, though on some (100) faces it is the terrace's easier move.", "doubts": ["Some of these results are doubtful; see the notes after them."], "energies_eV": {"barrier for hopping along the step's foot": {"r²SCAN+rVV10": 0.409, "PBEsol": 0.518, "RPBE": 0.383}, "barrier for descending by a hop": {"r²SCAN+rVV10": 0.899, "PBEsol": 1.116, "RPBE": 0.762}, "barrier for descending by exchange": {"r²SCAN+rVV10": 0.339, "PBEsol": 0.298, "RPBE": 0.237}, "energy at the step's foot, from the terrace": {"r²SCAN+rVV10": -0.525, "PBEsol": -0.576, "RPBE": -0.389}, "adsorption energy at the step's foot": {"r²SCAN+rVV10": -3.228, "PBEsol": -3.784, "RPBE": -2.564}, "adsorption energy in the rearranged structure": {"r²SCAN+rVV10": -3.697}}, "not_found": ["The barrier for hopping on the terrace isn't given in r²SCAN+rVV10, PBEsol and RPBE, as r²SCAN+rVV10's lowest route sinks into the terrace and pushes an atom aside, so its top is probably an exchange's. That route's top lies 0.48, 0.40 and 0.32 eV above the site.", "Nor is any Ehrlich–Schwoebel barrier given in r²SCAN+rVV10, PBEsol and RPBE, as those count from the terrace's saddle."], "agreement_between_methods": ["The barrier for hopping along the step's foot spans 0.135 eV among these 3 methods, or 31% of their mean size.", "The adsorption energy at the step's foot spans 1.220 eV among these 3 methods, or 38% of their mean size.", "Of descent by a hop and descent by exchange, descent by exchange is lower in r²SCAN+rVV10, PBEsol and RPBE.", "They agree on the sign of each energy that more than one of them gives."], "rates_per_second": {"about": "At 25, 100, 250 and 400 °C, for crossing one copy of that saddle from the site that its barrier counts from, by transition-state theory with no tunnelling or recrossing. Every method takes r²SCAN+rVV10's prefactors, which treat the adatom alone, on a held slab, as a quantum harmonic oscillator. The prefactors haven't been checked against measurements, and an error of 0.1 eV in a barrier changes a rate 49-fold at 25 °C and 5.6-fold at 400 °C.", "hopping along the step's foot": {"prefactor": "2.2e12, 2.2e12, 2.2e12, 2.2e12 (from vibrations of 2.0, 2.6 and 2.7 THz at the site, and 2.2 and 2.9 THz across the saddle)", "r²SCAN+rVV10": "2.7e5, 6.6e6, 2.5e8, 1.9e9", "PBEsol": "3.9e3, 2.2e5, 2.2e7, 2.9e8", "RPBE": "7.4e5, 1.5e7, 4.5e8, 3.0e9", "fastest_over_slowest": "1.9e2, 67, 20, 10"}, "descending by a hop": {"prefactor": "2.6e12, 2.6e12, 2.6e12, 2.6e12 (from vibrations of 2.1, 2.1 and 2.7 THz at the site, and 1.7 and 2.7 THz across the saddle)", "r²SCAN+rVV10": "1.7e-3, 1.9e0, 5.6e3, 4.8e5", "PBEsol": "3.5e-7, 2.2e-3, 4.6e1, 1.1e4", "RPBE": "3.4e-1, 1.3e2, 1.2e5, 5.1e6", "fastest_over_slowest": "9.6e5, 6.0e4, 2.6e3, 4.5e2"}, "descending by exchange": {"prefactor": "2.2e12, 2.2e12, 2.2e12, 2.2e12 (assumed to be that for hopping along the step's foot, so these rates may be tenfold off or more)", "r²SCAN+rVV10": "4.1e6, 5.8e7, 1.2e9, 6.3e9", "PBEsol": "2.0e7, 2.1e8, 3.0e9, 1.3e10", "RPBE": "2.2e8, 1.4e9, 1.1e10, 3.7e10", "fastest_over_slowest": "53, 24, 9.6, 5.8"}}, "sites_and_saddles_in_r²SCAN+rVV10": {"terrace site": {"nearest_neighbours_A": "2 Ag at 2.76, 2 Ag at 2.77", "distance_beyond_the_edge's_row_A": -4.27, "height_over_the_edge's_row_A": 1.89, "most_displaced_atom_of_the_slab": "Ag, by 0.07 Å", "adatom's_Bader_charge_e": 0.27, "adatom's_Hirshfeld_moment_muB": 4.06, "cell's_moment_muB": 4.45, "change_in_the_work_function_eV": -0.08, "atoms_around_the_adatom_A": "W 0.00 0.00 0.00; Ag -1.49 -1.18 -2.01; Ag 1.49 -1.18 -2.01; Ag 1.49 1.73 -1.56; Ag -1.49 1.73 -1.56; Ag 0.00 0.61 -3.79"}, "saddle on the terrace, whose barrier isn't given": {"energy_over_the_terrace_site_eV": 0.482, "nearest_neighbours_A": "1 Ag at 2.63, 1 Ag at 2.65, 1 Ag at 2.69, 1 Ag at 2.84, 1 Ag at 3.11", "distance_beyond_the_edge's_row_A": -3.93, "height_over_the_edge's_row_A": 1.23, "most_displaced_atom_of_the_slab": "Ag, by 1.20 Å, with its neighbours 1 Ag at 2.64, 1 W at 2.65, 2 Ag at 2.73, 1 Ag at 2.96, 1 Ag at 3.00 Å", "adatom's_Bader_charge_e": 0.37, "adatom's_Hirshfeld_moment_muB": 3.7, "cell's_moment_muB": 4.2, "change_in_the_work_function_eV": 0.04, "adatom's_rough_share_of_the_motion_along_the_path": 0.4, "atoms_around_the_adatom_A": "W 0.00 0.00 0.00; Ag -1.09 -1.89 -1.47; Ag -1.37 2.22 -0.44; Ag 2.12 1.35 -0.96; Ag 1.92 -1.58 -1.37; Ag 0.46 0.18 -3.07; Ag -2.34 0.18 -3.11; Ag 0.43 2.99 -2.65; Ag -3.86 1.22 -0.97"}, "site at the brink": {"energy_over_the_terrace_site_eV": 0.066, "nearest_neighbours_A": "2 Ag at 2.77, 2 Ag at 2.78", "distance_beyond_the_edge's_row_A": -1.39, "height_over_the_edge's_row_A": 1.87, "most_displaced_atom_of_the_slab": "Ag, by 0.07 Å", "adatom's_Bader_charge_e": 0.27, "adatom's_Hirshfeld_moment_muB": 4.11, "cell's_moment_muB": 4.68, "change_in_the_work_function_eV": -0.09, "atoms_around_the_adatom_A": "W 0.00 0.00 0.00; Ag -1.49 -1.21 -1.99; Ag 1.49 -1.21 -1.99; Ag 1.48 1.71 -1.61; Ag -1.48 1.72 -1.61; Ag 0.00 0.60 -3.78"}, "saddle of the descent by a hop": {"energy_over_the_terrace_site_eV": 0.965, "nearest_neighbours_A": "2 Ag at 2.72", "distance_beyond_the_edge's_row_A": 0.73, "height_over_the_edge's_row_A": 2.14, "most_displaced_atom_of_the_slab": "Ag, by 0.05 Å", "adatom's_Bader_charge_e": 0.21, "adatom's_Hirshfeld_moment_muB": 4.74, "cell's_moment_muB": 5.28, "change_in_the_work_function_eV": -0.18, "adatom's_rough_share_of_the_motion_along_the_path": 0.97, "atoms_around_the_adatom_A": "W 0.00 0.00 0.00; Ag 1.49 -0.38 -2.24; Ag -1.49 -0.39 -2.23; Ag 0.00 1.45 -3.84; Ag 1.44 -3.21 -2.60; Ag -1.45 -3.21 -2.60"}, "saddle of the descent by exchange": {"energy_over_the_terrace_site_eV": 0.405, "nearest_neighbours_A": "1 Ag at 2.64, 1 Ag at 2.68, 1 Ag at 2.73, 1 Ag at 2.84", "distance_beyond_the_edge's_row_A": -1.12, "height_over_the_edge's_row_A": 1.32, "most_displaced_atom_of_the_slab": "Ag, by 1.11 Å, with its neighbours 1 W at 2.68, 1 Ag at 2.68, 1 Ag at 2.72, 1 Ag at 2.89 Å", "adatom's_Bader_charge_e": 0.34, "adatom's_Hirshfeld_moment_muB": 3.83, "cell's_moment_muB": 4.59, "change_in_the_work_function_eV": 0.03, "adatom's_rough_share_of_the_motion_along_the_path": 0.42, "atoms_around_the_adatom_A": "W 0.00 0.00 0.00; Ag -1.09 -1.83 -1.55; Ag -1.04 2.35 -0.75; Ag 2.04 1.45 -1.10; Ag 1.92 -1.52 -1.44; Ag 0.45 0.24 -3.14; Ag -2.34 0.25 -3.21; Ag -3.73 1.38 -1.10"}, "site at the step's foot": {"energy_over_the_terrace_site_eV": -0.525, "nearest_neighbours_A": "2 Ag at 2.77, 2 Ag at 2.80, 1 Ag at 2.83", "distance_beyond_the_edge's_row_A": 2.88, "height_over_the_edge's_row_A": -0.08, "most_displaced_atom_of_the_slab": "Ag, by 0.10 Å", "adatom's_Bader_charge_e": 0.32, "adatom's_Hirshfeld_moment_muB": 3.85, "cell's_moment_muB": 4.39, "change_in_the_work_function_eV": 0.01, "atoms_around_the_adatom_A": "W 0.00 0.00 0.00; Ag -1.51 -1.05 -2.06; Ag 1.51 -1.05 -2.07; Ag -1.47 1.82 -1.55; Ag 1.47 1.82 -1.55; Ag 0.00 -2.81 -0.34; Ag 0.00 0.67 -3.83; Ag 2.87 -2.84 -0.35; Ag -2.87 -2.83 -0.35"}, "saddle along the step's foot": {"energy_over_the_terrace_site_eV": -0.115, "nearest_neighbours_A": "1 Ag at 2.67, 1 Ag at 2.80, 2 Ag at 2.90", "distance_beyond_the_edge's_row_A": 2.6, "height_over_the_edge's_row_A": 0.26, "most_displaced_atom_of_the_slab": "Ag, by 0.28 Å", "adatom's_Bader_charge_e": 0.27, "adatom's_Hirshfeld_moment_muB": 4.11, "cell's_moment_muB": 4.63, "change_in_the_work_function_eV": -0.01, "adatom's_rough_share_of_the_motion_along_the_path": 0.83, "atoms_around_the_adatom_A": "W 0.00 0.00 0.00; Ag 0.00 -0.77 -2.55; Ag 0.00 2.10 -1.86; Ag 1.42 -2.45 -0.61; Ag -1.42 -2.45 -0.61; Ag 2.87 -0.67 -2.25; Ag -2.88 -0.67 -2.25; Ag 2.86 2.14 -1.87; Ag -2.87 2.14 -1.87"}, "rearranged structure": {"energy_over_the_terrace_site_eV": -0.993, "nearest_neighbours_A": "4 Ag at 2.86, 2 Ag at 2.87, 2 Ag at 2.88", "distance_beyond_the_edge's_row_A": -2.82, "height_over_the_edge's_row_A": 0.04, "most_displaced_atom_of_the_slab": "Ag, by 2.90 Å, with its neighbours 2 Ag at 2.84, 1 Ag at 2.85, 1 W at 2.86, 4 Ag at 2.88 Å", "adatom's_Bader_charge_e": 0.42, "adatom's_Hirshfeld_moment_muB": 3.32, "cell's_moment_muB": 3.96, "change_in_the_work_function_eV": 0.03, "atoms_around_the_adatom_A": "W 0.00 0.00 0.00; Ag 1.44 -1.12 -2.20; Ag -1.45 -1.12 -2.19; Ag 1.44 1.74 -1.76; Ag -0.01 2.83 0.43; Ag -1.45 1.74 -1.76; Ag 0.00 -2.84 -0.40; Ag 2.88 -0.03 0.02; Ag -2.88 -0.03 0.02; Ag 2.87 2.79 0.42; Ag 0.00 0.64 -3.97; Ag -2.88 2.79 0.42; Ag -2.88 -2.84 -0.40; Ag 2.87 -2.85 -0.41"}}, "clean_surface": {"work_function_eV": {"r²SCAN+rVV10": 4.22, "PBEsol": 4.33, "RPBE": 3.98}}, "free_atom": {"moment_muB": {"r²SCAN+rVV10": 6.0, "PBEsol": 6.0, "RPBE": 6.0}, "note": "Each is that method's lowest state, while the real atom has 4 unpaired electrons (by ASE's table)."}, "notes_on_the_results": {"doubts": ["The search met a structure in which the atom has gone beneath the surface, or displaced or reacted with its atoms, and which is 0.47 eV lower in r²SCAN+rVV10. So any barriers are those of a metastable adatom, and the barrier to that structure, which wasn't calculated, may be lower."]}, "run_times": ["r²SCAN+rVV10 relaxation of a bulk metal in the DFT code (1 atoms): 8 s on 8 vCPUs (AMD EPYC).", "r²SCAN+rVV10 relaxation of a clean slab (80 atoms): 482 s on 16 vCPUs (AMD EPYC).", "search for sites and paths on the learned potential PET-MAD-S v1.6.0 (81 atoms): 725 s on 8 vCPUs (AMD EPYC).", "r²SCAN+rVV10 single points that steer the search in the DFT code, 10 runs (81 atoms): 242 to 740 s each on 16 vCPUs (AMD EPYC, Intel Xeon).", "search for sites and paths on the learned potential PET-OMat-S v1.0.0, corrected to the DFT points so far, 4 runs (81 atoms): 163 to 516 s each on 8 vCPUs (AMD EPYC, Intel Xeon).", "r²SCAN+rVV10 points that settle a minimum, and its search for lower states, in the DFT code, 4 runs (81 atoms): 598 to 1,315 s each on 16 vCPUs (AMD EPYC, Intel Xeon).", "r²SCAN+rVV10 points that settle a saddle, and its search for lower states, in the DFT code, 5 runs (81 atoms): 763 to 1,389 s each on 16 vCPUs (AMD EPYC, Intel Xeon).", "r²SCAN+rVV10 single point of a clean slab, with the search for lower states, in the DFT code (80 atoms): 451 s on 16 vCPUs (AMD EPYC).", "r²SCAN+rVV10 states of a free atom in the DFT code (1 atoms): 31 s on 8 vCPUs (AMD EPYC).", "r²SCAN+rVV10 single points for the adatom's vibrations in the DFT code, 4 runs (81 atoms): 882 to 1,198 s each on 16 vCPUs (AMD EPYC, Intel Xeon).", "PBEsol relaxation of a bulk metal in the DFT code (1 atoms): 8 s on 8 vCPUs (AMD EPYC).", "PBEsol relaxation of a clean slab, 2 runs (80 atoms): 33 to 220 s each on 16 vCPUs (AMD EPYC).", "PBEsol single point of a clean slab, with the search for lower states, in the DFT code (80 atoms): 230 s on 16 vCPUs (AMD EPYC).", "PBEsol states of a free atom in the DFT code (1 atoms): 13 s on 8 vCPUs (AMD EPYC).", "PBEsol points that settle a minimum, and its search for lower states, in the DFT code, 3 runs (81 atoms): 393 to 1,121 s each on 16 vCPUs (AMD EPYC, Intel Xeon).", "PBEsol points that settle a saddle, and its search for lower states, in the DFT code, 5 runs (81 atoms): 414 to 824 s each on 16 vCPUs (AMD EPYC).", "RPBE relaxation of a bulk metal in the DFT code (1 atoms): 8 s on 8 vCPUs (AMD EPYC).", "RPBE relaxation of a clean slab, 2 runs (80 atoms): 33 to 305 s each on 16 vCPUs (AMD EPYC).", "RPBE single point of a clean slab, with the search for lower states, in the DFT code (80 atoms): 247 s on 16 vCPUs (AMD EPYC).", "RPBE states of a free atom in the DFT code (1 atoms): 13 s on 8 vCPUs (AMD EPYC).", "RPBE points that settle a minimum, and its search for lower states, in the DFT code, 3 runs (81 atoms): 515 to 1,094 s each on 16 vCPUs (Intel Xeon).", "RPBE points that settle a saddle, and its search for lower states, in the DFT code, 5 runs (81 atoms): 477 to 1,310 s each on 16 vCPUs (AMD EPYC, Intel Xeon)."]}